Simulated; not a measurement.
{"formula": "LuYO2(O2)", "space_group": "Cm", "property": "large polarons", "method": {"name": "r²SCAN, by Fröhlich's model and Feynman's solution of it, from the band masses, the Born charges and the vibrations at Γ", "program": "dft", "known_error": "In our tests on six simple semiconductors and halides, the electrons' coupling lay within 20% of the value that follows from measurements in five (listed by Devreese, arXiv:cond-mat/0004497) and was half of it in CuCl (whose measured phonon we took from memory), and holes, edges of d or f bands and compounds of Pb, Bi or Po weren't tested."}, "notes": ["r²SCAN puts lutetium's filled 4f level too high, which may make the holes too heavy. In our tests on 66 wide-gap oxides of Lu, their conductivity mass in r²SCAN was typically 1.5 times that on HSE06's bands, and in 20 it was over twice that.", "Masses are in electron masses, at the polar phonons' energy from each band edge, and α is the Fröhlich coupling. The model leaves out short-range forces, which can trap a carrier whatever its α.", "Here k is in the reciprocal vectors of the cell that is given.", "The remaining notes are on the crystal's structure and ground state.", "The gap in r²SCAN is typically 20 to 30% too narrow, by our tests."], "structure": {"cell": {"a": 6.77, "b": 3.65, "c": 6.103, "beta": 96.04}, "sites": [["Lu", "2a", 0, 0, 0], ["Y", "2a", 0.3635, 0, 0.457], ["O", "2a", 0.0346, 0, 0.3693], ["O", "2a", 0.327, 0, 0.0773], ["O", "2a", 0.5872, 0, 0.7842], ["O", "2a", 0.7745, 0, 0.6817]], "relaxed_in": "r²SCAN", "starting_structure": "a calculated one from the Alexandria database"}, "values": {"electron_frohlich_coupling": null, "electron_polaron_binding_meV": null, "electron_polaron_mass_m_e": null, "hole_frohlich_coupling": 3.89, "hole_polaron_binding_meV": 270, "hole_polaron_mass_m_e": 6.8, "mean_longitudinal_polar_phonon_meV": 66}, "ground_state": {"method": "r²SCAN", "program": "dft", "energy_above_hull_meV_per_atom": 17, "magnetic_order": "none"}, "notes_on_the_results": {"notes": ["ε∞ is 3.92 and ε₀ is 11.0, and 1/ε∞ − 1/ε₀, as a mean over directions, is 0.164. The longitudinal polar modes that screen most lie between 46 and 72 meV.", "Electrons, at a point near k = (0.86, 0, 0.04): the conductivity mass is 4.2, and α uses ⟨√m⟩² = 4.9. Summed over the polar modes, α is 5.27, and with a mean phonon of 66 meV the length √(ħ/2mω) is 3.4 Å. The polaron is bound by 375 meV, and its mass is 20. With the band's anisotropy, the coupling adds to the polaron's mass, to first order, as α = 5.69 would in a round band. By direction and band, the masses run from about 2.6 to 10 or more, so one mass stands for them only roughly. The polaron's mass is unsure, since at so strong a coupling it rises steeply with any error in α, and the carrier may trap itself. None of these numbers for the electrons counts as a value, since in r²SCAN another valley at the zone-boundary point k = (0, 0, 0.5), or a flat stretch of the band, lies within 0.05 eV of their edge, and the model leaves that out.", "Holes, at a point near k = (0.95, 0, 0.12): the conductivity mass is 2.3, and α uses ⟨√m⟩² = 2.7. Summed over the polar modes, α is 3.89, and with a mean phonon of 66 meV the length √(ħ/2mω) is 4.7 Å. The polaron is bound by 270 meV, and its mass is 6.8. With the band's anisotropy, the coupling adds to the polaron's mass, to first order, as α = 4.71 would in a round band. By direction and band, the masses run from about 1.1 to 9.7 or more, so one mass stands for them only roughly. So heavy a carrier, with so short a length, may really be a small polaron, which this model doesn't describe. Another valley at the zone-boundary point k = (0.5, 0.5, −0.5), 0.10 eV further from the gap, is left out.", "Each band within 0.12 eV of an edge is calculated out to 0.4 Å⁻¹ from it, and interpolated smoothly between the calculated directions. The conductivity mass is from the carriers' mean squared speed in those bands, by Boltzmann's weights. Their kT is set to two fifths of the phonons' energy, so that a parabolic band's current would be carried at that energy.", "For the coupling and the range of masses, a band is taken as a parabola in each direction, which understates α and the polaron's mass where it flattens further out. Where it doesn't reach the phonons' energy, the parabola is fitted where it comes nearest to that, and is rough. In the coupling, a split-off band counts by its Boltzmann factor at 300 K, or is left out if it's over 0.04 eV away and flat in some direction. A polaron's mass is the conductivity mass times the factor that Feynman's whole solution gives for the ellipsoid that best fits its band."]}, "run_times": {"this_property": ["r²SCAN DFPT Γ-point phonons, permittivity and Born charges with their ground state (6 atoms, 128 k-points, further k-points of its own for the field's response): 22 s on 4 vCPUs (Intel Xeon 6975P-C).", "r²SCAN single point with band energies, 11 runs (6 atoms, 128 k-points): from 7 s to 17 s (both of those: bands at 15 k-points) on 4 vCPUs, summing to 1.9 min.", "Together these used 9.1 vCPU-minutes."]}}